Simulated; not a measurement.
{"formula": "YIrBN", "space_group": "P4/nmm", "property": "optical response and colour of a metal", "method": {"name": "r²SCAN", "program": "dft", "known_error": "In our tests on 21 metals, its reflectance near 633 nm missed the measured one by 4 percentage points in the median, but by 19 to 28 in copper, TiN and AuAl₂, and in an earlier test by 38 in VN."}, "notes": ["The spectrum is that of independent particles, without local fields or spin–orbit coupling. The free electrons' damping isn't calculated, but taken as 0.1 eV. The transitions between bands are smeared by 0.1 eV, and their lifetimes, which would smooth peaks and dips, are left out.", "A reflectance is a flat surface's at normal incidence, and the colour is that of its mirror reflection in daylight. They and ε are means over polarisations. The film is free-standing and has that mean ε, and the sunlight is AM1.5G. The sphere is far smaller than the wavelength, and a value for a range is a mean over photon energy. The dip is the lowest clear local minimum from 390 to 750 nm, and its place is only rough.", "The lowest plasmon is taken as the first energy at which ε₁ rises through zero with an ε₂ under 2, or under 5 if that zero is sharp. The strongest peak of energy loss can lie far higher. Over 8 eV ε₁ often grazes zero, so the plasmon can be many eV wide, and another zero could have counted. Its energy hasn't been tested against measurement."], "values": {"unscreened_plasma_energy_of_free_electrons_eV": 3.24, "least_unscreened_plasma_energy_over_polarisations_eV": 3.06, "polarisation_of_plasmon_and_onset": "none, as they are those of the mean ε", "lowest_plasmon_eV": 19.43, "interband_onset_eV": null, "reflectance_percent": {"450 nm": 32, "550 nm": 37, "633 nm": 42, "650 nm": 43}, "permittivity_at_633_nm": {"ε1": 2.2, "ε2": 9.1}, "dip_in_reflectance": {"wavelength_nm": 490, "reflectance_percent": 28}, "interband_ε2": {"0.5 eV": 8.6, "0.75 eV": 16, "1 eV": 34, "1.25 eV": 21, "1.5 eV": 12, "2 eV": 8.7, "3 eV": 8.9, "5 eV": 7.7}, "colour_CIELAB": {"L*": 67, "a*": 6, "b*": 7, "C*": 9}, "sunlight_absorbed_by_an_opaque_piece_percent": 55, "daylight_through_a_10_nm_film_percent": 48, "width_of_hyperbolic_range_eV": 0.0, "absorption_of_a_small_sphere_in_water_um2_per_um3": {"400 to 700 nm": 17, "700 to 1350 nm": 7.4}, "mean_interband_ε2_from_800_to_2500_nm": 20}, "structure": {"origin_choice": 2, "cell": {"a": 3.729, "c": 7.439}, "sites": [["Y", "2c", 0.25, 0.25, 0.3377], ["Ir", "2a", 0.75, 0.25, 0], ["B", "2c", 0.25, 0.25, 0.8444], ["N", "2c", 0.25, 0.25, 0.6433]], "relaxed_in": "r²SCAN", "starting_structure": "a calculated one from the Open Quantum Materials Database"}, "ground_state": {"method": "r²SCAN", "program": "dft", "energy_above_hull_meV_per_atom": 0, "magnetic_order": "none"}, "notes_on_the_results": {"notes": ["The free electrons' plasma energy is 3.24 eV (3.3 across c and 3.1 along c). The mean ε₁ first rises through zero at 0.61 eV, but with an ε₂ of 16 that is too damped to count as a plasmon. The lowest zero that is sharp, or has little loss, is the plasmon at 19.43 eV.", "Up to 8 eV, the mean ε₂ of the transitions between bands has local peaks of 35 at 1.0 eV and 9.6 at 3.2 eV. It is already over 1 at 0.3 eV, the lowest energy that is looked at, so no onset is given. A clear window, in which it stays under 1 just above the plasmon, is looked for only where the plasmon lies under 5 eV.", "At 633 nm, by axis, ε is −1.9 + 9.6i across c and 10 + 8.2i along c. Depending on the polarisation, it reflects 46% across c and 35% along c, a contrast of 11 points.", "Between 0.5 and 5 eV, a small sphere of it in water absorbs with its most prominent peak at 2.32 eV, where its cross-section for each volume is 23 μm² per μm³ and ε is 0.10 + 6.0i for the polarisation that absorbs most. By 5 eV that cross-section has risen further, to 45. The sphere's plasmon needs ε₁ near −3.5 and a small ε₂.", "From 4.06 eV to 5.31 eV, ε₁ is negative for one polarisation and positive for another, and that is the widest of several such stretches. But to count as hyperbolic it has to be larger in size than ε₂ in both, and no such range is 0.05 eV wide. Within that stretch it comes nearest at 4.76 eV, where ε is 5.7 + 7.8i across c and −2.0 + 7.6i along c."]}, "run_times": {"this_property": ["r²SCAN single point with independent-particle optics (8 atoms, 512 k-points, 92 bands, k·p interpolation between the k-points): 41 s on 4 vCPUs (AMD EPYC)."]}}